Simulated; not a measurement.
{"formula": "NiCu", "space_group": "Pnma", "property": "relaxed structure and formation energy", "method": {"name": "r²SCAN", "program": "dft", "known_error": "On magnetic metals in our tests, it missed measured formation enthalpies by 0.08 eV per atom and volumes by 2% on average. Its competing phases and elements may have used any of our builds. Put on one zero, their energies agreed within 0.13 meV per atom in nine of ten, but about one magnetic run in fifty ended in another state."}, "notes": ["A learned potential took the relaxation's first steps, and DFT finished it. No distortion of lower symmetry was looked for, except any that an order of spins or orbitals brings, so the crystal may be unstable against one.", "The hull is built from a list of measured and predicted phases of these elements, in the same method. Most of those were relaxed by a learned potential and then loosely by DFT, which in a few left the potential's cell as it was.", "In our tests the cohesive energies of 22 transition metals missed by 0.4 eV per atom on average, and a compound carries its elements' errors in proportion.", "The states at the Fermi level are averaged over about 0.1 eV.", "A label such as Ni1 counts that element's sites, in the structure's order.", "The formation energy is relative to ferromagnetic fcc Ni and fcc Cu.", "r²SCAN can give a metal moments that are too large, or that the real one lacks, and can choose the wrong order."], "values": {"formation_energy_eV_per_atom": 0.052, "energy_above_hull_meV_per_atom": 52, "cohesive_energy_eV_per_atom": 4.22, "band_gap_eV": 0.0, "states_at_fermi_level_per_eV_per_atom": 0.79, "unenhanced_sommerfeld_coefficient_mJ_per_K2_per_mol_of_atoms": 1.86, "density_g_per_cm3": 9.3, "volume_Å3_per_atom": 10.92, "magnetic_order": "ferromagnetic", "kind_of_order_is_decided_in_this_method": true, "net_moment_μB_per_formula_unit": 0.52, "dimensions_of_bonding": 3, "is_polar": false, "nearest_neighbours_Å": {"Ni–Ni": 2.45, "Ni–Cu": 2.47}, "neighbours": {"Ni1": "6 Ni at 2.45 to 2.52 Å and 6 Cu (3 at 2.48 and 3 at 2.51 Å) [cuboctahedron]", "Ni2": "4 Ni (1 at 2.46, 2 at 2.47 and 1 at 2.52 Å) and 8 Cu at 2.47 to 2.53 Å [cuboctahedron]", "Cu1": "6 Ni at 2.47 to 2.53 Å and 6 Cu (1 at 2.48, 3 at 2.49 and 2 at 2.51 Å) [cuboctahedron]", "Cu2": "8 Ni at 2.48 to 2.51 Å and 4 Cu (1 at 2.48 and 3 at 2.49 Å) [cuboctahedron]"}, "lowest_mixture_of_other_formulas": [{"formula": "Cu", "share_of_atoms": 0.5}, {"formula": "Ni", "share_of_atoms": 0.5}], "energy_above_that_mixture_meV_per_atom": 52}, "structure": {"cell": {"a": 7.088, "b": 3.511, "c": 7.018}, "sites": [["Ni", "4c", 0.121, 0.25, 0.0001], ["Ni", "4c", 0.3741, 0.25, 0.2531], ["Cu", "4c", 0.1264, 0.25, 0.5011], ["Cu", "4c", 0.3749, 0.25, 0.7504]], "relaxed_in": "r²SCAN", "before_relaxation": {"source": "a calculated one from the Alexandria database", "space_group": "Pnma", "cell": {"a": 7.15, "b": 3.569, "c": 7.108}, "sites": [["Ni", "4c", 0.1213, 0.25, 0.0006], ["Ni", "4c", 0.3741, 0.25, 0.2531], ["Cu", "4c", 0.1264, 0.25, 0.501], ["Cu", "4c", 0.375, 0.25, 0.7501]]}}, "notes_on_the_results": {"notes": ["Another structure of this formula, one from the Materials Project in space group R-3m, lies 13 meV per atom below the crystal. That structure has a formation energy of 0.039 eV per atom and 10.9 Å³ per atom, and is listed with 2 atoms in its primitive cell. On its own mesh of k-points, that structure's gap is zero in r²SCAN."]}, "run_times": {"relaxation_and_ground_state": ["The learned potential PET-OMat, first guess at the structure, which DFT may not use (16 atoms): 12 s on 4 vCPUs (AMD EPYC).", "r²SCAN single point, 2 runs (16 atoms): 24 s (270 k-points, light settings) and 29 s (60 k-points, spin-polarised) on 4 vCPUs (AMD EPYC).", "r²SCAN single point, 16 runs (spin-polarised): from 14 s (16 atoms, 256 k-points, light settings) to 96 s (32 atoms, 144 k-points, light settings) on 16 vCPUs (AMD EPYC), summing to 12 min.", "r²SCAN relaxation, 3 runs (spin-polarised): from 32 s (16 atoms, 224 k-points, 5 steps) to 1.9 min (32 atoms, 108 k-points, 4 steps) on 16 vCPUs (AMD EPYC), summing to 3.4 min.", "r²SCAN single point, 6 runs (spin-polarised, light settings): from 59 s to 11 min (both of those: 16 atoms, 270 k-points) on 16 vCPUs (AMD EPYC), summing to 34 min.", "r²SCAN single point with band energies (16 atoms, 500 k-points, bands at 238 k-points, spin-polarised): 62 s on 16 vCPUs (AMD EPYC).", "Together these used 14 vCPU-hours."]}}